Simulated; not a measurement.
{"formula": "Ti2NiGe2", "space_group": "C2/m", "property": "magnetic ground state among collinear orders", "method": {"name": "r²SCAN", "program": "dft", "known_error": "On metals with no moment on V to Ni or in an f shell in our tests, it told rightly whether a magnet has a net moment or is an antiferromagnet in 4 of 7, gave moments to 7 of 18 that have no magnetic order, and made weak magnets' moments several times too large. Its competing phases and elements may have used any of our builds. Put on one zero, their energies agreed within 0.13 meV per atom in nine of ten, but about one magnetic run in fifty ended in another state."}, "notes": ["The moments are spins alone, and a site's is that within a sphere whose radius is about 0.4 of its atom's shortest bond.", "A label such as Ti1 counts that element's sites, in the structure's order.", "The polarisation is averaged over about 0.1 eV."], "caution": "Some of these results are doubtful; see the notes after them.", "values": {"magnetic_order": "ferromagnetic", "kind_of_order_is_decided_in_this_method": false, "net_moment_μB_per_formula_unit": 0.14, "magnetisation_T": 0.022, "site_moments_μB": {"Ti1": 0.09}, "spin_polarisation_at_fermi_level_percent": 17, "list_of_orders": [{"order": "parallel spins", "energy_meV_per_magnetic_atom": 0}, {"order": "no moments", "energy_meV_per_magnetic_atom": 0.7}]}, "structure": {"cell": {"a": 9.417, "b": 3.834, "c": 9.158, "beta": 116.83}, "sites": [["Ti", "4i", 0.0018, 0, 0.1729], ["Ti", "4i", 0.179, 0, 0.6045], ["Ni", "4i", 0.2875, 0, 0.1613], ["Ge", "4i", 0.3503, 0, 0.9344], ["Ge", "4i", 0.4613, 0, 0.6166]], "relaxed_in": "r²SCAN", "starting_structure": "a calculated one from the Alexandria database"}, "ground_state": {"method": "r²SCAN", "program": "dft", "energy_above_hull_meV_per_atom": 84}, "notes_on_the_results": {"notes": ["By their coarse meshes of k-points, the list's energies can be several meV off.", "The magnetic order is undecided, since the lowest states are too close to rank with confidence. The values are for one of them. DFT often gives a metal weak moments that the real one lacks, so this one's may not be real.", "This is the lowest state found from seven collinear starts. The list's distances and energies, per magnetic atom, are from rougher runs with fewer k-points, on the structure relaxed from parallel spins. With the full k-points, and relaxed only where that promised a gain, the best other state lies 0.7 meV per magnetic atom higher. The atoms that count as magnetic here are half of the Ti."]}}